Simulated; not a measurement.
{"formula": "SrBiCuS3", "space_group": "Cmcm", "property": "spin–orbit splittings at the band edges", "method": {"name": "r²SCAN with spin–orbit coupling", "program": "dft", "known_error": "In our tests on 11 semiconductors with no atom heavier than tellurium, r²SCAN's split-off energies were typically 5% under the measured ones (in Carrier and Wei, arXiv:cond-mat/0403409), while its gaps are usually too narrow, and its spin splittings have had only one test against measurement (Sakano et al., arXiv:1205.3005)."}, "notes": ["The bands, and so the gap, were made self-consistent with spin–orbit coupling, with no atom moved.", "The crystal has an inversion, which with time reversal keeps every level twofold, so no band's spins are split.", "Coordinates of k are in the reciprocal axes of the conventional cell.", "The remaining notes are on the crystal's structure and ground state.", "r²SCAN puts Cu's and Ag's filled d levels too high, so such a compound's gap is typically 0.6 to 1.1 eV too narrow, and can close.", "With spin–orbit coupling a gap in r²SCAN is usually too narrow, so it needn't be nearer the real one than the gap without."], "caution": "The crystal's structure or ground state is in some doubt; see the notes after the results.", "values": {"r²SCAN_gap_without_the_coupling_eV": 1.77, "r²SCAN_gap_with_the_coupling_eV": 0.99, "valence_top_at": "near k = (0.12, 0, 0.29)", "conduction_bottom_at": "zone-boundary point k = (0, 1, 0)", "valence_spin_splitting_meV": 0, "valence_spin_splitting_coefficient_α_eV_Å": 0, "conduction_spin_splitting_meV": 0, "conduction_spin_splitting_coefficient_α_eV_Å": 0}, "structure": {"cell": {"a": 3.994, "b": 13.014, "c": 10.488}, "sites": [["Sr", "4c", 0, 0.2515, 0.25], ["Bi", "4a", 0, 0, 0], ["Cu", "4c", 0, 0.531, 0.25], ["S", "4c", 0, 0.9242, 0.25], ["S", "8f", 0, 0.3587, 0.5719]], "relaxed_in": "r²SCAN", "starting_structure": "a calculated one, made by putting other elements into a structure from the Materials Project or the Crystallography Open Database and relaxing it with the learned potential PET-OMat"}, "ground_state": {"method": "r²SCAN", "program": "dft", "energy_above_hull_meV_per_atom": 17, "magnetic_order": "none"}, "notes_on_the_results": {"notes": ["Without the coupling, neither edge is a threefold level that lies clear of the other bands, so no split-off energy is given.", "The remaining notes are on the crystal's structure and ground state.", "The crystal lies 17 meV per atom above another structure of this formula, one built by analogy with a form of SrLaCuS₃, in space group Pnma."]}, "run_times": {"this_property": ["r²SCAN+SOC single point with band energies (12 atoms, 48 k-points, with a search for the band edges over many further k-points): 16 s on 16 vCPUs (Intel Xeon)."]}}